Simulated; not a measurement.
{"formula": "YMgInS4", "space_group": "Imma", "property": "point defect", "of": {"defect": "N on S's site", "site": ["S", "8i", 0.2446, 0.25, 0.0089]}, "method": {"name": "DD-RSH-CAM supercell at one k-point, with the atoms held where r²SCAN left them after a search in PBEsol, and corrected for its size", "program": "VASP 6.6.1, with our DFT code for the band gap and the permittivities, and pydefect 0.10.1 for the correction", "known_error": "Four deep acceptors' levels were 0.4 to 1.2 eV deeper than measured."}, "notes": ["The remaining notes are on the crystal's structure and ground state.", "The gap in r²SCAN is typically 20 to 30% too narrow, by our tests."], "caution": "Some of these results are doubtful; see the notes after them.", "values": {"host_band_gap_eV": 2.22, "stable_charges": [3, 2, -1], "transition_levels": [{"charges": "+3/+2", "above_valence_band_eV": 0.92, "below_conduction_band_eV": 1.3}, {"charges": "+2/-1", "above_valence_band_eV": 1.08, "below_conduction_band_eV": 1.14}]}, "structure": {"cell": {"a": 7.718, "b": 7.772, "c": 10.917}, "sites": [["Y", "4a", 0, 0, 0], ["Mg", "4c", 0.25, 0.25, 0.25], ["In", "4e", 0, 0.25, 0.6317], ["S", "8h", 0, 0.0213, 0.2485], ["S", "8i", 0.2446, 0.25, 0.0089]], "relaxed_in": "r²SCAN", "starting_structure": "a calculated one from the Alexandria database"}, "ground_state": {"method": "r²SCAN", "program": "our DFT code", "energy_above_hull_meV_per_atom": 28, "magnetic_order": "none"}, "notes_on_the_results": {"notes": ["Charges from +3 to −1 were calculated, in a supercell of 56 atoms whose images lie 11.0 Å apart. There, at one mean-value k-point, away from Γ, VASP relaxed 17 defect structures with PBEsol, and then, with r²SCAN, the best at each charge that the defect held. A relaxation stops, often at its first step in the second functional, once it is predicted to gain under 4 meV more in the first or 8 meV in the second, and that gain is counted. One that runs out of steps may have up to 50 meV left. The size correction (after Kumagai and Oba) uses a static permittivity of 12.4 to 12.7 by axis. Of two sites it is on the one that is lowest at a charge of −1, by 0.47 eV in PBEsol. Its other charges were started only there, and on another site its levels may differ.", "VASP then ran DD-RSH-CAM on five of the defect's structures and on the perfect cell, with the atoms held. Those are the states that were stable in r²SCAN or might become so, and the hybrid hasn't tested any other charge. The valence-band top is the perfect cell's highest level, moved by r²SCAN's step from its k-point to the true top, and the gap of 2.2 eV is DD-RSH-CAM's by our DFT code. DD-RSH-CAM's share of exact exchange falls from 100% at short range to 18% at long range, which is the inverse of the crystal's electronic permittivity, and is half way between at 0.4 Å.", "As the Fermi level rises through the gap, the defect's charge goes from +3 to +2, then −1. (+3/+2) lies 0.92 eV above the valence-band top and 1.30 eV below the conduction-band bottom. (+2/−1) lies 1.08 eV above the valence-band top and 1.14 eV below the conduction-band bottom. It takes more than one electron at once (negative U), and there the charge +1 lies 0.34 eV higher and 0 lies 0.49 eV higher.", "Counting from the valence-band top, the study from r²SCAN's energies, in HSE06's gap of 1.7 eV, has (+3/−1) at 0.59 eV. That puts (+3/−1) 1.13 eV below HSE06's conduction-band bottom.", "At a charge of −1, it has 1 In at 2.15 Å, 1 Mg at 2.20 Å and 2 Y at 2.26 Å, where S had 1 In at 2.50 Å, 1 Mg at 2.63 Å and 2 Y at 2.71 Å. At a charge of +2, with one unpaired electron and 73% of the atoms' spin on one N, it has 1 S at 1.67 Å, 1 Mg at 2.03 Å and 1 Y at 2.30 Å, where S had 1 In at 2.50 Å, 1 Mg at 2.63 Å and 2 Y at 2.71 Å (of which 1 Y is now 3.81 Å away and 1 In is now 5.46 Å away), and lies 2.4 Å off the site, and one In atom has moved 0.8 Å away from the defect's site. At a charge of +3, it has 1 S at 1.68 Å, 2 Y at 2.33 Å and 1 Mg at 2.32 Å, where S had 1 In at 2.50 Å, 1 Mg at 2.63 Å and 2 Y at 2.71 Å (of which 1 In is now 4.30 Å away), and lies 1.1 Å off the site, and one S atom has moved 1.7 Å towards the defect's site, and two S have formed a bond of 2.17 Å.", "At a charge of +3, DD-RSH-CAM leaves a force of 1.0 eV/Å, net of any in the perfect cell, on an atom, so that state might gain up to some tenths of an eV by relaxing.", "At a charge of +2 it has moved so far that it is really an interstitial beside a vacancy. Only the nearest neighbours are listed, so longer bonds may be left out."]}, "run_times": {"this_property": ["Our DFT code, r²SCAN DFPT permittivity and Born charges with their ground state (14 atoms, 4×4×4 k-mesh, 5×5×5 k-mesh for the density and further k-points of its own for the field's response): 59 s on 16 vCPUs (AMD EPYC).", "Our DFT code, RPA@r²SCAN dielectric matrix at one q-point with its ground state (14 atoms, 1 k-point, 1,366 empty bands, 150 eV screening cutoff): 19 s on 16 vCPUs (Intel Xeon).", "Our DFT code, DD-RSH-CAM single point (14 atoms, 48 k-points): 1.8 min on 16 vCPUs (Intel Xeon).", "Our DFT code, r²SCAN single point (14 atoms, 3×3×3 k-mesh): 11 s on 4 vCPUs (Intel Xeon).", "Our DFT code, HSE06 single point (14 atoms, 48 k-points): 53 s on 16 vCPUs (Intel Xeon).", "Our DFT code, r²SCAN single point with band energies (14 atoms, 4×4×4 k-mesh, bands at 4 k-points): 18 s on 4 vCPUs (Intel Xeon).", "Our DFT code, r²SCAN DFPT Γ-point phonons, permittivity and Born charges with their ground state (14 atoms, 4×4×4 k-mesh, 5×5×5 k-mesh for the density and further k-points of its own for the field's response): 68 s on 16 vCPUs (AMD EPYC).", "pydefect, finite-size charge corrections, 31 runs: 2 to 3 s each on 4 vCPUs, summing to 67 s.", "Its runs, timed or not, include those on the perfect crystal, and the semilocal search for the defect's structures."]}}